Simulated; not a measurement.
{"formula": "K2Pb4Si8O21", "space_group": "P-1", "property": "relaxed structure and formation energy", "method": {"name": "r²SCAN", "program": "dft", "known_error": "On layered and molecular crystals in our tests, it missed measured formation enthalpies by 0.09 eV per atom on average, and without dispersion forces made volumes 4% too large. Its competing phases and elements may have used any of our builds. Put on one zero, their energies agreed within 0.13 meV per atom in nine of ten, but about one magnetic run in fifty ended in another state."}, "notes": ["The values with spin–orbit coupling rest on a further run, with no atom moved. All the others leave it out. In our tests on four compounds of Pb, formation energies lay 0.12 eV per atom below measured enthalpies on average without the coupling, and 0.03 below with it.", "The hull is built from a list of measured and predicted phases of these elements, in the same method. Most of those were relaxed by a learned potential and then loosely by DFT, which in a few left the potential's cell as it was.", "Without spin–orbit coupling, which lowers free atoms of Tl, Pb, Bi and Po, the cohesive energy is too high.", "A label such as Pb1 counts that element's sites, in the structure's order.", "The formation energy is relative to bcc K, fcc Pb, diamond Si and O₂ molecules.", "The gap in r²SCAN is typically 20 to 30% too narrow, by our tests.", "With spin–orbit coupling a gap in r²SCAN is usually too narrow, so it needn't be nearer the real one than the gap without."], "caution": "Some of these results are doubtful; see the notes after them.", "structure": {"cell": {"a": 6.898, "b": 7.376, "c": 12.129, "alpha": 86.56, "beta": 110.5, "gamma": 113.64}, "sites": [["K", "2i", 0.2213, 0.7084, 0.9385], ["Pb", "2i", 0.1266, 0.704, 0.3346], ["Pb", "2i", 0.1834, 0.1858, 0.4331], ["Si", "2i", 0.1555, 0.2065, 0.9627], ["Si", "2i", 0.3231, 0.1361, 0.7808], ["Si", "2i", 0.3811, 0.4214, 0.2198], ["Si", "2i", 0.3892, 0.8443, 0.6605], ["O", "1a", 0, 0, 0], ["O", "2i", 0.0157, 0.3122, 0.8717], ["O", "2i", 0.0855, 0.1071, 0.6801], ["O", "2i", 0.1646, 0.3276, 0.2579], ["O", "2i", 0.1564, 0.8084, 0.5539], ["O", "2i", 0.3223, 0.1513, 0.9145], ["O", "2i", 0.3245, 0.3588, 0.0817], ["O", "2i", 0.383, 0.0218, 0.3641], ["O", "2i", 0.3887, 0.9486, 0.778], ["O", "2i", 0.4035, 0.6299, 0.7003], ["O", "2i", 0.4733, 0.6644, 0.2332]], "relaxed_in": "r²SCAN", "before_relaxation": {"source": "a guess, made by putting other elements into another crystal's structure, and relaxing or resizing it with learned potentials", "space_group": "P-1", "cell": {"a": 6.936, "b": 7.419, "c": 11.952, "alpha": 94.61, "beta": 104.96, "gamma": 113.03}, "sites": [["K", "2i", 0.2338, 0.709, 0.9358], ["Pb", "2i", 0.1353, 0.7534, 0.3241], ["Pb", "2i", 0.1559, 0.2583, 0.4393], ["Si", "2i", 0.1537, 0.2039, 0.9666], ["Si", "2i", 0.3222, 0.1096, 0.7699], ["Si", "2i", 0.3766, 0.45, 0.2264], ["Si", "2i", 0.4, 0.7922, 0.65], ["O", "1a", 0, 0, 0], ["O", "2i", 0.0144, 0.3011, 0.8892], ["O", "2i", 0.094, 0.0641, 0.67], ["O", "2i", 0.159, 0.3692, 0.2654], ["O", "2i", 0.1724, 0.7259, 0.5462], ["O", "2i", 0.3157, 0.1475, 0.9052], ["O", "2i", 0.3294, 0.3621, 0.0883], ["O", "2i", 0.3795, 0.0829, 0.3812], ["O", "2i", 0.3913, 0.9241, 0.7661], ["O", "2i", 0.4192, 0.5927, 0.6955], ["O", "2i", 0.4738, 0.695, 0.2438]]}}, "values": {"formation_energy_eV_per_atom": -2.587, "energy_above_hull_meV_per_atom": 0, "cohesive_energy_eV_per_atom": 5.73, "band_gap_eV": 3.84, "gap_is_direct": false, "least_direct_gap_eV": 3.95, "density_g_per_cm3": 4.62, "volume_Å3_per_atom": 15.06, "magnetic_order": "none", "formation_energy_with_spin_orbit_eV_per_atom": -2.552, "band_gap_with_spin_orbit_eV": 3.68, "least_direct_gap_with_spin_orbit_eV": 3.77, "dimensions_of_bonding": 2, "is_polar": false, "nearest_neighbours_Å": {"Si–O": 1.58, "Pb–O": 2.25, "K–O": 2.71}, "neighbours": {"K": "11 O at 2.71 to 3.51 Å [1 more O at 3.69 Å]", "Pb1": "4 O (3 at 2.25 to 2.35 and 1 at 2.73 Å) [PbO₄, all to one side, with angles of 70 to 153°; 2 more O at 3.12 to 3.16 Å]", "Pb2": "4 O at 2.30 to 2.51 Å [PbO₄, all to one side, with angles of 72 to 151°]", "Si1, Si2, Si3 and Si4": "4 O at 1.58 to 1.66 Å [SiO₄ tetrahedron, angles 104 to 116°]", "O1": "2 Si at 1.62 Å (180° apart) and 2 K at 3.34 Å", "O2": "1 Si at 1.58 Å, 1 Pb at 2.34 Å (Si–O–Pb 133°) and 2 K at 2.71 and 3.22 Å", "O3 and O8": "1 Si at 1.60 to 1.61 Å and 2 Pb at 2.25 to 2.51 Å", "O4": "1 Si at 1.59 Å, 1 Pb at 2.30 Å (Si–O–Pb 121°) and 1 K at 2.81 Å", "O5": "1 Si at 1.60 Å and 2 Pb at 2.42 and 2.73 Å", "O6": "2 Si at 1.63 and 1.65 Å (131° apart) and 2 K at 2.80 and 3.07 Å", "O7": "2 Si at 1.63 Å (148° apart) and 3 K (1 at 3.20, 1 at 3.45 and 1 at 3.51 Å)", "O9": "2 Si at 1.62 and 1.66 Å (126° apart) and 1 K at 2.79 Å", "O10 and O11": "2 Si at 1.63 to 1.66 Å (131 to 141° apart)"}, "shortest_distances_of_other_pairs_Å": {"Si–Si": 2.93, "Pb–Si": 3.41, "K–Si": 3.49, "Pb–Pb": 3.64, "K–Pb": 3.97}, "lowest_mixture_of_other_formulas": [{"formula": "K2PbSi4O10", "space_group": "P-1", "share_of_atoms": 0.486, "formation_energy_eV_per_atom": -2.699, "structure_is_by_analogy": true}, {"formula": "PbSiO3", "space_group": "P2/c", "share_of_atoms": 0.429, "formation_energy_eV_per_atom": -2.371, "structure_is_from": "the Materials Project"}, {"formula": "SiO2", "space_group": "P3_221", "share_of_atoms": 0.086, "formation_energy_eV_per_atom": -3.021, "structure_is_from": "the Materials Project"}], "energy_above_that_mixture_meV_per_atom": -1}, "notes_on_the_results": {"notes": ["DFT reaches this structure both by itself and after a learned potential has taken the relaxation's first steps. No distortion of lower symmetry was looked for, except any that an order of spins or orbitals brings, so the crystal may be unstable against one.", "The crystal's relaxation moved far from the starting structure.", "Through its 4 O, each Pb shares an edge with 1 Pb, and corners with 1 Pb (Pb–O–Pb 116°) and 4 Si. Through their 4 O, Si1 and Si3 each share corners with 1 Pb and 3 Si (Si–O–Si 131 to 180°). Through its 4 O, Si2 shares corners with 2 Pb and 3 Si (Si–O–Si 126 to 141°). Through its 4 O, Si4 shares corners with 4 Pb and 2 Si (Si–O–Si 126 to 131°). That count leaves out K.", "The strongest bonds, judged by their lengths, form layers, and the shortest contact between those is Pb–O at 2.73 Å.", "No moments survive from a start with parallel spins.", "The band gap is indirect, from a point near k = (0.11, 0.19, −0.46) to a point near k = (−0.35, 0.13, 0.69). The least direct gap lies at a point near k = (−0.27, 0.03, 0.6). Here k is in the reciprocal axes of the conventional cell."]}, "run_times": {"relaxation_and_ground_state": ["The learned potential PET-MAD, first guess at the structure, which DFT may not use (35 atoms): 24 s on 4 vCPUs (Intel Xeon).", "r²SCAN single point, 2 runs (35 atoms, 18 k-points, spin-polarised): 14 to 17 s each on 16 vCPUs (Intel Xeon).", "r²SCAN single point (35 atoms, 12 k-points): 30 s on 4 vCPUs (Intel Xeon).", "r²SCAN relaxation, 4 runs (35 atoms): from 8 s (12 k-points, 3 steps) to 33 s (18 k-points, 10 steps) on 16 vCPUs, summing to 91 s.", "r²SCAN single point with band energies, 3 runs (35 atoms, 18 k-points): from 12 s (bands at 30 k-points) to 31 s (bands at 90 k-points) on 16 vCPUs (Intel Xeon), summing to 63 s.", "r²SCAN+SOC single point with band energies, 2 runs (35 atoms, 12 k-points): 29 s (bands at 13 k-points) and 39 s (with a search for the band edges over many further k-points) on 16 vCPUs (Intel Xeon).", "Together these used 71 vCPU-minutes."]}}